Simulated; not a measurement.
{"formula": "NaNiF3", "space_group": "Pnma", "property": "effective masses", "method": {"name": "r²SCAN+U without spin–orbit coupling or phonons, as the bare bands' conductivity masses, averaged over each edge's carriers at 300 K", "program": "The DFT code and BoltzTraP2 26.3.1"}, "notes": ["A carrier's mass is the harmonic mean over directions.", "The distance to the next band is the least at one k-point, among the states within 0.1 eV of the edge.", "The moments are held in their order, which a real crystal may have lost at 300 K. Another order, even of nearly the same energy, can halve or double a heavy mass.", "These masses can depend strongly on the U, and with the same U two codes differed by a quarter in one of our tests. Real carriers in such a crystal may hop as small polarons, which are left out.", "Coordinates of k are in the reciprocal axes of the conventional cell.", "The remaining notes are on the crystal's structure and ground state.", "In our tests on five chlorides and bromides, the gap in r²SCAN with a U was up to 1.5 eV too narrow. We have tested no fluoride, whose gap may be several eV too narrow.", "r²SCAN+U can choose the wrong magnetic order, or give one to a crystal that really has none."], "caution": "Some of these results are doubtful; see the notes after them.", "values": {"electron_mass_mₑ": 5.7, "electron_masses_by_direction_mₑ": {"along a": 4.9, "along b": 6.1, "along c": 6.4}, "electron_density_of_states_mass_mₑ": 9.8, "effective_density_of_conduction_states_at_300_K_per_cm3": 7.7e+20, "conduction_bottom_at": "zone-boundary point k = (0.5, 0, 0.5)", "distance_to_the_next_conduction_band_of_its_spin_eV": 0.0, "hole_mass_mₑ": 6.4, "hole_masses_by_direction_mₑ": {"along b": 5.8, "along a": 6.5, "along c": 7.1}, "hole_density_of_states_mass_mₑ": 7.1, "effective_density_of_valence_states_at_300_K_per_cm3": 4.8e+20, "valence_top_at": "Γ", "distance_to_the_next_valence_band_of_its_spin_eV": 0.0}, "structure": {"cell": {"a": 5.539, "b": 7.652, "c": 5.325}, "sites": [["Na", "4c", 0.0622, 0.25, 0.4819], ["Ni", "4a", 0, 0, 0], ["F", "4c", 0.4633, 0.25, 0.6073], ["F", "8d", 0.1997, 0.5557, 0.6954]], "relaxed_in": "r²SCAN+U (U = 2.4 eV on Ni)", "starting_structure": "a measured one from the Crystallography Open Database"}, "ground_state": {"method": "r²SCAN+U", "program": "dft", "energy_above_hull_meV_per_atom": 0, "magnetic_order": "antiferromagnetic"}, "notes_on_the_results": {"notes": ["The conduction band comes within 0.02 eV of its bottom at Γ too.", "Two bands of one spin meet at the conduction bottom."], "on_the_method": {"known_error": "We have no test on magnets or on bands as narrow as its electrons' and holes', whose masses depend strongly on the functional and the U, and whose real carriers often hop as small polarons."}}, "run_times": {"this_property": ["r²SCAN+U single point with band energies, 5 runs (20 atoms, 200 k-points, spin-polarised): from 23 s (bands at 46 k-points) to 52 s (bands at 320 k-points) on 16 vCPUs (AMD EPYC), summing to 3.1 min.", "BoltzTraP2, band interpolation and Boltzmann transport (20 atoms, 24 bands, 378 irreducible k-points): 16 s on 4 vCPUs (AMD EPYC).", "Together these used 51 vCPU-minutes."]}}